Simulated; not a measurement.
{"formula": "NaCaMn2(HPO4)2(PO4)", "space_group": "C2/c", "property": "surface energy and band edges", "of": {"face": "(1 1 0)", "termination": "O, with O at 0.47 Å and MnH2O at 0.85 Å beneath it as cut"}, "method": {"name": "r²SCAN+U (U = 1.7 eV on Mn) on a slab, with HSE06 for the band edges that are marked so", "program": "dft", "known_error": "Magnets with a gap are untested, and on ten faces of other crystals ionisation energies were on average 0.8 eV too low in r²SCAN and 0.4 eV off in HSE06, and up to 1.7 and 1.1 too low. No slab in those tests had a U."}, "notes": ["The slab was started in the crystal's magnetic order, and no other was tried at the face.", "The band edges are the crystal's own, and leave out the face's states in the gap.", "The moments are sizes, for each element's outermost atoms, however deep those lie. Each is within a sphere whose radius is about 0.4 of its atom's shortest bond, so a change in that bond at the face changes the value by that alone.", "The cut breaks 7.1 Mn–O (2.16 to 2.20 Å) and 3.5 Ca–O (2.42 Å) bonds per nm², besides 3.5 H–O (1.51 Å) contacts, for the two new faces together.", "With a U, the d or f electrons at a face may have several states, and no other was sought.", "The slab is bare and stoichiometric. A learned potential (PET-OMat) chose its cut and starting positions, from which r²SCAN+U relaxed it, with its middle held. A reconstruction may have been missed.", "The remaining notes are on the crystal's structure and ground state.", "In our tests on oxides of divalent Mn or Ni, the gap in r²SCAN with a U was mostly too narrow, by up to 1.8 eV.", "r²SCAN+U can choose the wrong magnetic order, or give one to a crystal that really has none."], "caution": "Some of these results are doubtful; see the notes after them.", "values": {"surface_energy_J_per_m2": 0.64, "ionisation_energy_eV": 6.36, "electron_affinity_eV": 2.1, "ionisation_energy_hse06_eV": 7.07, "electron_affinity_hse06_eV": 1.77, "gap_at_face_eV": 3.81, "filled_surface_states_above_valence_top_eV": 0.14, "empty_surface_states_below_conduction_bottom_eV": 0.31, "tensile_surface_stress_averaged_over_directions_N_per_m": 1.6, "outer_atoms_move_out_from_slab_middle_A": {"O": -0.29}, "moment_within_spheres_of_topmost_atoms_μB": {"Mn": 4.12}, "their_moment_within_spheres_in_the_crystal_μB": {"Mn": 4.27}}, "structure": {"cell": {"a": 12.523, "b": 12.452, "c": 6.719, "beta": 115.32}, "sites": [["Na", "4e", 0, 0.052, 0.25], ["Ca", "4e", 0, 0.7131, 0.25], ["Mn", "8f", 0.2184, 0.1631, 0.6408], ["H", "8f", 0.1265, 0.5006, 0.8008], ["P", "4e", 0, 0.3099, 0.25], ["P", "8f", 0.2133, 0.1038, 0.1149], ["O", "8f", 0.0451, 0.2373, 0.4565], ["O", "8f", 0.0984, 0.3821, 0.2411], ["O", "8f", 0.1487, 0.0021, 0.5939], ["O", "8f", 0.1527, 0.4223, 0.8402], ["O", "8f", 0.1601, 0.1691, 0.902], ["O", "8f", 0.2171, 0.1704, 0.3082]], "relaxed_in": "r²SCAN+U (U = 1.7 eV on Mn)", "starting_structure": "a measured one from the Crystallography Open Database", "slab": {"atoms": 252, "thickness_A": 25.1, "surface_cell": {"a": 6.72, "b": 16.88, "gamma": 85.4}}}, "ground_state": {"method": "r²SCAN+U", "program": "dft", "energy_above_hull_meV_per_atom": 0, "magnetic_order": "antiferromagnetic"}, "notes_on_the_results": {"notes": ["Relaxing moves H atoms by up to 1.7 Å, so the values are of a face that has rearranged, and may no longer end as it was cut.", "Another cut of this face gives 0.62 J/m²."]}, "run_times": {"this_property": ["The learned potential PET-OMat, first guess at the structure, which DFT may not use (84 atoms): 18 s on 4 vCPUs (AMD EPYC).", "The learned potential PET-OMat, screening and relaxations of candidate slabs, 5 runs: from 9 s (at most 96 atoms) to 28 min (at most 200 atoms, 6 faces) on 16 vCPUs (AMD EPYC), summing to 49 min.", "r²SCAN+U relaxation in a fixed cell, 10 runs (spin-polarised, cell with vacuum): from 1.7 min (84 atoms, 6 k-points, 7 steps) to 16 min (168 atoms, 4 k-points, 24 steps) on 16 vCPUs (Intel Xeon), summing to 66 min.", "r²SCAN+U single point, 18 runs (spin-polarised): from 23 s (84 atoms, 4 k-points, cell with vacuum) to 8.7 min (252 atoms, 6 k-points, cell with vacuum) on 16 vCPUs, summing to 45 min.", "r²SCAN+U single point with band energies, 7 runs (spin-polarised): from 11 s (84 atoms, 6 k-points, bands at 1 k-point) to 20 min (252 atoms, 4 k-points, bands at 12 k-points, cell with vacuum) on 16 vCPUs, summing to 62 min.", "HSE06 single point (84 atoms, 4 k-points, spin-polarised): 27 s on 32 vCPUs (AMD EPYC).", "HSE06 single point, 5 runs (spin-polarised, cell with vacuum): from 3.3 min (84 atoms, 4 k-points) to 16 min (168 atoms, 2 k-points) on 16 vCPUs (Intel Xeon), summing to 41 min.", "Together these used 70 vCPU-hours.", "These runs were for 5 cuts of its faces together."]}}